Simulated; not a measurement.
{"formula": "SrRh2Si9", "space_group": "C2/c", "property": "electric field gradients and quadrupole couplings", "method": {"name": "r²SCAN", "program": "dft", "known_error": "In our tests on 74 crystals, 83 quadrupole couplings of various elements lay typically 10% from the measured ones, and within 25% four times in five, though small ones can be far off."}, "notes": ["The gradients are for atoms at rest. Vzz is the tensor's principal value of largest size. A coupling is the size of eQVzz/h, for the isotope's tabulated quadrupole moment Q (Stone, IAEA, INDC(NDS)-0833, 2021). A site's number counts its element's sites in the structure's order.", "The remaining notes are on the crystal's structure and ground state.", "In an intermetallic compound, boride, carbide or silicide of a transition metal, the gap in r²SCAN can be too wide as well as too narrow."], "values": {"sites": {"Sr": {"Vzz_1e21_V_per_m2": 0.24, "asymmetry": 0.74, "Vzz_axis": "at 73° to its shortest bond (to Si)", "isotope": "87Sr", "quadrupole_coupling_size_MHz": 1.75, "highest_NQR_line_MHz": 0.279}, "Rh1": {"Vzz_1e21_V_per_m2": -2.84, "asymmetry": 0.26}, "Rh2": {"Vzz_1e21_V_per_m2": -5.43, "asymmetry": 0.18}, "Si1": {"Vzz_1e21_V_per_m2": 0.57, "asymmetry": 0.0}, "Si2": {"Vzz_1e21_V_per_m2": 1.38, "asymmetry": 0.38}, "Si3": {"Vzz_1e21_V_per_m2": 2.83, "asymmetry": 0.52}, "Si4": {"Vzz_1e21_V_per_m2": 3.67, "asymmetry": 0.52}, "Si5": {"Vzz_1e21_V_per_m2": 1.28, "asymmetry": 0.12}}}, "structure": {"cell": {"a": 6.191, "b": 21.355, "c": 6.213, "beta": 90.38}, "sites": [["Sr", "4e", 0, 0.183, 0.25], ["Rh", "4e", 0, 0.5693, 0.25], ["Rh", "4e", 0, 0.9322, 0.25], ["Si", "4e", 0, 0.7505, 0.25], ["Si", "8f", -0.0015, 0.3396, 0.9746], ["Si", "8f", 0.1274, 0.0441, 0.1117], ["Si", "8f", 0.128, 0.4555, 0.3891], ["Si", "8f", 0.2256, 0.1593, 0.7533]], "relaxed_in": "r²SCAN", "starting_structure": "a guess, made by putting other elements into another crystal's structure, and relaxing or resizing it with learned potentials"}, "ground_state": {"method": "r²SCAN", "program": "dft", "energy_above_hull_meV_per_atom": 50, "magnetic_order": "none"}, "run_times": {"this_property": ["r²SCAN single point with electric field gradients (24 atoms, 96 k-points): 10 s on 16 vCPUs (AMD EPYC)."]}}